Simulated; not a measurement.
{"formula": "La2AuAs2O", "space_group": "C2/m", "property": "Seebeck coefficient against doping and temperature", "of": {"carriers": "holes"}, "method": {"name": "Boltzmann equation at a constant relaxation time, on r²SCAN's bands with spin–orbit coupling", "program": "The DFT code and BoltzTraP2 26.3.1", "known_error": "In our tests on six undoped semimetals at 300 K, it had the wrong sign in four, and missed the measured coefficients by 9 to 177 μV/K. In later tests with the DFT code on ScAs and WSi₂, whose bands overlap by over 1 eV, it had the right signs, and missed their small coefficients by up to 7 μV/K. In our tests on 18 doped crystals with gaps under 1 eV in r²SCAN, it missed 76 measured coefficients by 24 μV/K in the median, and nine in ten by under 100."}, "notes": ["BoltzTraP2 interpolated the bands from 650 k-points that symmetry leaves distinct, and misses further points near the edges by about 1 meV.", "Each mass is that of one parabolic band with as many holes and the same conductivity or Seebeck coefficient. Those are of the holes alone, and count the undoped crystal's own among them.", "While one sign of carrier conducts, the coefficient depends on how the relaxation time changes with energy, and not on its length. The second set of values has scattering in proportion to the density of states, which in doped crystals missed measurements by more, nearly always falling short, and sometimes had the wrong sign.", "The highest power factor is sought among the dopings of 10¹⁷ to 10²¹ per cm³ that give the coefficient the carriers' own sign, and leave the Fermi level within 0.5 eV of the gap.", "Doping only moves the Fermi level in the static crystal's bands, which is crude at 10²¹ per cm³. Phonon drag and polarons are left out, and whether the crystal can be so doped or so heated isn't calculated."], "caution": "Some of these results are doubtful; see the notes after them.", "structure": {"cell": {"a": 15.634, "b": 4.393, "c": 10.361, "beta": 130.79}, "sites": [["La", "4i", 0.1356, 0, 0.318], ["La", "4i", 0.1772, 0, 0.7362], ["Au", "4i", 0.4135, 0, 0.1278], ["As", "4i", 0.1463, 0, 0.0279], ["As", "4i", 0.4456, 0, 0.5459], ["O", "4i", 0.2769, 0, 0.628]], "relaxed_in": "r²SCAN", "starting_structure": "a calculated one, made by putting other elements into a structure from the Materials Project or the Crystallography Open Database and relaxing it with the learned potential PET-OMat"}, "values": {"net_doping_per_cm3": [1e+18, 1e+19, 1e+20, 1e+21], "seebeck_coefficient_microvolt_per_K": {"300 K": [21, 220, 87, null], "600 K": [-18, 43, 136, null], "900 K": [1, 18, 117, 45]}, "seebeck_coefficient_with_scattering_by_density_of_states_microvolt_per_K": {"300 K": [91, 187, 55, null], "600 K": [86, 114, 105, null], "900 K": [99, 105, 116, -16]}, "seebeck_coefficient_by_axis_microvolt_per_K": {"best conducting": {"300 K": [-119, 242, 91, null], "600 K": [-109, 168, 148, null], "900 K": [118, 128, 156, 40]}, "second": {"300 K": [236, 196, 81, null], "600 K": [132, -48, 121, null], "900 K": [-73, -55, 78, 45]}, "third": {"300 K": [-145, 157, 70, null], "600 K": [-211, -175, 70, null], "900 K": [-221, -214, -84, 156]}}, "conductivity_over_relaxation_time_1e18_per_ohm_m_s": {"300 K": [0.26, 0.69, 6.5, null], "600 K": [2.1, 2.1, 6.4, null], "900 K": [5.1, 5.2, 7.5, 39]}, "conductivity_over_relaxation_time_by_axis_1e18_per_ohm_m_s": {"best conducting": {"300 K": [0.4, 1.2, 12, null], "600 K": [2.9, 3.0, 12, null], "900 K": [7.2, 7.5, 14, 79]}, "second": {"300 K": [0.31, 0.78, 6.6, null], "600 K": [2.6, 2.8, 6.4, null], "900 K": [6.6, 6.5, 7.7, 34]}, "third": {"300 K": [0.068, 0.11, 0.87, null], "600 K": [0.64, 0.57, 0.79, null], "900 K": [1.6, 1.5, 1.1, 3.7]}}, "undoped_seebeck_coefficient_microvolt_per_K": {"300 K": -70, "600 K": -25, "900 K": -1}, "undoped_seebeck_coefficient_with_scattering_by_density_of_states_microvolt_per_K": {"300 K": 23, "600 K": 83, "900 K": 98}, "undoped_seebeck_coefficient_by_axis_microvolt_per_K": {"best conducting": {"300 K": -200, "600 K": -116, "900 K": 116}, "second": {"300 K": 182, "600 K": 127, "900 K": -75}, "third": {"300 K": -201, "600 K": -214, "900 K": -222}}, "undoped_conductivity_over_relaxation_time_1e18_per_ohm_m_s": {"300 K": 0.26, "600 K": 2.1, "900 K": 5.1}, "undoped_conductivity_over_relaxation_time_by_axis_1e18_per_ohm_m_s": {"best conducting": {"300 K": 0.44, "600 K": 3.0, "900 K": 7.1}, "second": {"300 K": 0.26, "600 K": 2.6, "900 K": 6.6}, "third": {"300 K": 0.074, "600 K": 0.65, "900 K": 1.6}}, "undoped_carriers_of_each_sign_per_cm3": {"300 K": 1.7e+18, "600 K": 1.7e+19, "900 K": 4.8e+19}, "fermi_level_below_the_valence_band_top_eV": {"300 K": [-0.05, 0.0, 0.11, null], "600 K": [-0.04, -0.02, 0.09, null], "900 K": [-0.01, -0.01, 0.08, 0.49]}, "conductivity_mass_in_electron_masses": {"300 K": [0.43, 0.43, 0.43, null], "600 K": [0.44, 0.44, 0.45, null], "900 K": [0.47, 0.47, 0.48, 0.73]}, "seebeck_mass_in_electron_masses": {"300 K": [0.66, 0.66, 0.66, null], "600 K": [0.65, 0.65, 0.64, null], "900 K": [0.61, 0.61, 0.6, 0.51]}, "highest_power_factor_over_relaxation_time_1e10_W_per_m_K2_s": {"300 K": 5.2, "600 K": 12, "900 K": 16}, "doping_at_that_power_factor_per_cm3": {"300 K": 5e+19, "600 K": 1e+20, "900 K": 2e+20}, "seebeck_coefficient_at_that_power_factor_microvolt_per_K": {"300 K": 128, "600 K": 121, "900 K": 108}, "gap_of_these_bands_eV": 0.12}, "ground_state": {"method": "r²SCAN", "program": "dft", "energy_above_hull_meV_per_atom": 0, "magnetic_order": "none"}, "notes_on_the_results": {"notes": ["The undoped crystal's own electrons and holes change the coefficient by 10 μV/K or more up to 10¹⁹ per cm³ at 300 K, up to 10²⁰ at 600 K and up to 10²⁰ at 900 K, and the second set's often at heavier doping and lower temperature too. Those values, of which some even have their sign reversed, hang on the gap, and on giving electrons and holes the same relaxation time. r²SCAN usually makes a gap too narrow. HSE06 gives these bands a gap of 0.27 eV.", "The bands have a gap of 0.12 eV, against a gap of 0.09 eV without spin–orbit coupling. A narrow gap or an overlap can change much with the method, and these results with it. r²SCAN puts empty f bands too low and filled ones too high, so these results would be unreliable if the narrow f bands of La lay near a band edge, which this calculation doesn't tell.", "Within 0.3 eV of their top, the valence bands have maxima at Γ (one valley).", "The undoped values hang on the gap, and the coefficient above all on the assumption that electrons and holes have the same relaxation time. At 300, 600 and 900 K the two sets disagree even in its sign, so the bands alone don't settle it.", "A null Seebeck coefficient at one doping is where the Fermi level would lie over 0.5 eV beyond the gap, which wasn't calculated.", "The values without an axis are for grains of all orientations side by side. In so low a symmetry the axes are the conductivity's principal ones, which are found anew at each doping and temperature. It can conduct under 5% as well along the third as it does at best, so the coefficient there is of little use, and a few carriers of the other sign can set it.", "The remaining notes are on the crystal's structure and ground state.", "In r²SCAN, a gap as narrow as this crystal's is often half the real one, or less."]}, "run_times": {"this_property": ["r²SCAN+SOC single point with band energies, 5 runs (12 atoms, 81 k-points): from 42 s (bands at 50 k-points) to 93 s (bands at 171 k-points) on 16 vCPUs, summing to 6.3 min.", "BoltzTraP2, band interpolation and Boltzmann transport (12 atoms, 7 bands, 650 irreducible k-points): 19 s on 4 vCPUs (Intel Xeon).", "BoltzTraP2, band interpolation and search for valleys (12 atoms, 7 bands, 650 irreducible k-points): 15 s on 4 vCPUs (Intel Xeon).", "Together these used 1.7 vCPU-hours."]}}